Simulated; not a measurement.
{"formula": "La2PdPt4Sn3", "space_group": "P-4m2", "property": "Mössbauer parameters", "of": {"nucleus": "119Sn"}, "method": {"name": "r²SCAN", "program": "dft", "known_error": "In our tests its isomer shifts missed 27 measured ones by 0.12 mm/s on average, and its splittings were typically a quarter off, and too large for tin(II)."}, "notes": ["The parameters are for atoms at rest. Velocities are for the γ ray of 23.87 keV. The splitting has the sign of eQVzz, for the excited level's tabulated quadrupole moment Q of −132 mb (Stone, IAEA, INDC(NDS)-0833, 2021). A site's number counts its element's sites in the structure's order.", "The isomer shift is against CaSnO₃ or SnO₂, from the density at the nucleus by a straight line that is fitted to the measured shifts of 27 sites. How well it ranks similar crystals hasn't been tested.", "Spin–orbit coupling is left out, which can move the gradients at and beside Pt and Sn. In our tests it moved some heavy elements' by next to nothing, and Bi's in Bi₂Se₃ by over half."], "values": {"sites": {"Sn1": {"isomer_shift_mm_per_s": 1.77, "quadrupole_splitting_mm_per_s": 0.48, "Vzz_1e21_V_per_m2": -5.83, "asymmetry": 0, "Vzz_axis": "along c"}, "Sn2": {"isomer_shift_mm_per_s": 1.52, "quadrupole_splitting_mm_per_s": 0.39, "Vzz_1e21_V_per_m2": -4.66, "asymmetry": 0.18, "Vzz_axis": "along c (towards a neighbouring Pt)"}}, "mean_isomer_shift_mm_per_s": 1.6}, "structure": {"cell": {"a": 4.418, "c": 11.27}, "sites": [["La", "2g", 0, 0.5, 0.2363], ["Pd", "1a", 0, 0, 0], ["Pt", "1c", 0.5, 0.5, 0.5], ["Pt", "1d", 0, 0, 0.5], ["Pt", "2g", 0, 0.5, 0.8587], ["Sn", "1b", 0.5, 0.5, 0], ["Sn", "2g", 0, 0.5, 0.629]], "relaxed_in": "r²SCAN", "starting_structure": "a calculated one from the Alexandria database"}, "ground_state": {"method": "r²SCAN", "program": "dft", "energy_above_hull_meV_per_atom": 68, "magnetic_order": "none"}, "notes_on_the_results": {"notes": ["By Löwdin's projections, Sn1's valence shell holds 1.44 s and 2.88 p electrons, of which the p orbital along the axis of Vzz holds 0.98 electrons, and the two across it 0.95 each on average; Sn2's valence shell holds 1.38 s and 2.88 p electrons, of which the p orbital along the axis of Vzz holds 0.96 electrons, and the two across it 0.96 each on average. These counts move charge from anions to cations, so they compare only between sites with like neighbours, and to about 0.03 electron. In our tests an imbalance of under 0.2 electron followed the gradient poorly. In a few test crystals an s electron was worth about +3.6 mm/s of shift, and a p electron −0.4."]}, "run_times": {"this_property": ["r²SCAN single point with electric field gradients (10 atoms, 1,690 k-points): 31 s on 16 vCPUs (AMD EPYC).", "r²SCAN single point with electric field gradients (10 atoms, 800 k-points): 47 s on 4 vCPUs (AMD EPYC).", "r²SCAN single point (10 atoms, 384 k-points): 41 s on 4 vCPUs (AMD EPYC).", "Together these used 14 vCPU-minutes."]}}